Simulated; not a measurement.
{"step": "H in the O vacancy → the vacancy + H on a nearby anion, in a cell of charge +1", "site": "a vacancy of O", "place": "1.8 Å into the orthorhombic Hf₀.₅Zr₀.₅O₂ from interface 2, orthorhombic Hf₀.₅Zr₀.₅O₂(100) over amorphous SiO₂", "stack": "orthorhombic Hf₀.₅Zr₀.₅O₂(100) on amorphous SiO₂", "series": ["the reactions of one O vacancy (at O122, a vacancy of O) in a stack of orthorhombic Hf₀.₅Zr₀.₅O₂(100) on amorphous SiO₂, by the reagent", "H in the O vacancy → the vacancy + H on a nearby anion, in a cell of charge +1, at the vacancy that O122 leaves in a stack of orthorhombic HfO₂(100) on amorphous SiO₂, and in stacks of the same bonding, by the share of Zr among Hf and Zr"], "model": "The clean cell has 261 atoms and is 11.3 × 11.3 Å in the plane. It repeats 13 Å of orthorhombic Hf₀.₅Zr₀.₅O₂ and 13 Å of amorphous SiO₂, with no vacuum. The periodic stack has 13 Å of orthorhombic Hf₀.₅Zr₀.₅O₂(100), at its own lattice, and 13 Å of amorphous SiO₂, with two abrupt interfaces and no hydrogen. The crystal's longest axis is normal to the interfaces, so it is polarised along them, and not across them. The glass was melted and quenched between the crystal's faces, with springs to keep the crystal whole, on the learned potential NEP89, and then annealed on the learned potential PET-MAD, while a restraint kept the layers from polarising along the normal. This one was chosen from 8 that r²SCAN relaxed, by their energies, gaps, built-in fields and odd coordinations. It was made with Hf, of which Zr then replaced half, in an ordered pattern. r²SCAN aged it by keeping whichever of 252 local disturbances lowered it, and relaxed its atoms and its period. It is one model of many possible local structures.", "method": "Plane-wave PAW DFT in our DFT code, with waves that fade out about a cutoff of 510 eV and end at 561, the one k-point (¼, ¼, ¼) and 0.01 eV of Gaussian smearing. A model of springs sketched routes for this step, with its possible partners and the sides from which they meet. A learned potential followed those, and proposed 4 routes. The meta-GGA r²SCAN took a single point at each one's top, and relaxed the ends of the lowest 2, with all atoms free in a fixed lattice. It ran a climbing-image nudged elastic band of five inner images on 1 of them. That path dipped under an end, so it was run again from the dip. The screened hybrid HSE06 then relaxed that route's ends and band again. The values in the double range-separated hybrid HISS are single points on HSE06's structures. A charge's periodic images are removed by this study's own solution of Komsa and Pasquarello's model for layered dielectrics. A band edge is the bulk's in the same functional, lined up by the potential in its layer. Every functional's start, top and end were solved with a search for lower electronic states. This is one step at one site of one model, and another mechanism can be lower. The energies have no vibrations, tunnelling or temperature.", "known_errors": "Against 10 measured activation energies of H₂'s reaction with dangling bonds and of the H's loss, with zero-point terms, HSE06 was 0.35 eV off on average (16% of their size). That missed our marks, but beat predicting no change between like cases. The others' mean misses were: HISS 0.36 eV (17%), r²SCAN 0.39 eV (18%). At the Si and Ge of a channel, its barriers counted from H₂ in the gas were on average 0.33 eV too low (21%), and its energies to free an H atom 0.48 eV too high (18%). Some of the measured barriers count from H₂ dissolved in the oxide, which could move that first error by 0.1 eV (6%) either way. Those are all in Si, SiGe, SiC or SiO₂, and no other material's, passivant's or step's energy was checked. In 162 cases drawn at random, a wider search from another seed found a top over 0.1 eV lower in r²SCAN for 11, by up to 1.05 eV (65% of its barrier). In 124 cases, VASP's r²SCAN barrier on the same structures differed by 0.01 eV on average (0.9%).", "notes": ["In HSE06 and r²SCAN the program warned that an end may lie above its minimum, which would make the barrier from it too low.", "In HSE06 an atom over 5 Å away moves by over 0.4 Å between the ends, so the energies may include a change in the stack itself.", "In HSE06 the path dips at least 0.15 eV under its start on that side of the top, so the barrier from that dip is higher.", "In r²SCAN the path dips at least 0.09 eV under its start on that side of the top, so the barrier from that dip is higher.", "The two paths differ in whether Hf10–O95 changes, so some of the functionals' spread may come from that."], "conventions": "The reaction energy is the end's less the start's. Each is this route's own local minimum, with the reactants or the products side by side, and their lowest form can lie well under it. Atoms keep their numbers in the clean stack, but for added ones and the site's own H, which follow those, and z runs across the layers. Each near atom is given in one periodic image, so a bond may cross the cell's edge. An IAO charge is an atom's charge in our DFT code's intrinsic atomic orbitals. This thin cell's gap is wider than the bulk's, so it can hold a carrier on atoms that it would leave in a thick layer.", "bonds_in_HSE06": {"broken": ["Zr4–H262", "Hf8–H262", "Hf9–O91", "Hf10–O95", "Zr13–H262"], "formed": ["Zr4–O91", "Zr5–O95", "O208–H262"]}, "barrier_eV": {"HSE06": 2.09, "HISS": 2.22, "r²SCAN": 2.16}, "reverse_barrier_eV": {"HSE06": 0.98, "HISS": 1.11, "r²SCAN": 0.88}, "reaction_energy_eV": {"HSE06": 1.11, "HISS": 1.11, "r²SCAN": 1.28}, "agreement_of_the_functionals": {"spread_of_the_barrier": "0.13 eV, or 6% of HSE06's barrier", "all_give_the_reaction_energy_one_sign": true}, "paths": {"HSE06": {"distance_along_it_angstrom": [0.0, 1.27, 1.93, 2.77, 3.75, 5.18, 5.78], "uncorrected_energy_eV": [0.0, -0.08, -0.15, 0.27, 2.1, 1.2, 1.08], "lengths_angstrom": {"Zr4–O91": [3.13, 2.26, 2.18, 2.27, 2.16, 2.09, 2.11], "Zr4–H262": [2.08, 2.04, 2.04, 1.99, 2.08, 3.04, 3.04], "Zr5–O95": [3.05, 2.64, 2.34, 2.34, 2.34, 2.35, 2.34], "Hf8–H262": [2.12, 2.02, 2.03, 1.95, 2.31, 3.23, 3.69], "Hf9–O91": [2.61, 3.14, 3.2, 3.22, 3.23, 3.22, 3.2], "Hf10–O95": [2.32, 2.6, 2.86, 2.85, 2.84, 2.81, 2.84], "Zr13–H262": [2.32, 2.31, 2.28, 2.9, 3.71, 4.8, 4.97], "O208–H262": [2.7, 2.62, 2.59, 2.21, 1.22, 0.96, 0.96]}}, "r²SCAN": {"distance_along_it_angstrom": [0.0, 0.91, 1.95, 2.87, 3.74, 4.77, 5.78], "uncorrected_energy_eV": [0.0, 0.02, -0.09, 0.52, 2.16, 1.62, 1.24], "lengths_angstrom": {"Zr4–O91": [3.16, 2.55, 2.22, 2.29, 2.18, 2.12, 2.13], "Zr4–H262": [2.08, 2.05, 2.04, 1.99, 2.1, 2.84, 3.05], "Zr5–O95": [3.11, 2.93, 2.37, 2.38, 2.38, 2.39, 2.38], "Hf8–H262": [2.11, 2.04, 2.02, 1.95, 2.31, 2.84, 3.68], "Hf9–O91": [2.58, 2.99, 3.21, 3.23, 3.23, 3.23, 3.2], "Zr13–H262": [2.31, 2.31, 2.3, 3.03, 3.72, 4.52, 4.97], "O208–H262": [2.71, 2.65, 2.58, 2.09, 1.21, 0.96, 0.97]}}}, "hydrogen's_vibrations_in_r²SCAN": {"moving_atoms_with_all_others_held": ["H262"], "harmonic_modes_per_cm": {"start": [718, 1011, 1432], "top": ["1160i", 797, 1526], "end": [531, 913, 3622]}, "zero_point_energy_to_add_eV": {"barrier": {"H": -0.052, "D": -0.037}, "reverse_barrier": {"H": -0.17, "D": -0.12}, "reaction_energy": {"H": 0.118, "D": 0.084}}}, "rates": {"about": "Estimates as (kT/h) exp(−barrier/kT), with any zero-point term above, and with no entropy or tunnelling. They are for atoms that already lie as at that end, so the supply of a reactant isn't in them. A barrier under 0.15 eV has none, nor has a path with no top between its ends, or an end that is held or that lies over a dip. The isotope ratio is from the harmonic partition functions of the modes above. An error of 0.1 eV is a factor of 18 at 125 °C, and of 6 at 400 °C.", "forward at 125 °C": {"log10_per_second": {"r²SCAN": -13.8}, "rate_over_that_with_D_for_every_moving_H": 1.7}, "forward at 400 °C": {"log10_per_second": {"r²SCAN": -2.6}, "rate_over_that_with_D_for_every_moving_H": 1.5}, "reverse at 125 °C": {"log10_per_second": {"HSE06": 2.7, "HISS": 1.0, "r²SCAN": 3.9}, "spread_in_decades": 2.9, "rate_over_that_with_D_for_every_moving_H": 4.7}, "reverse at 400 °C": {"log10_per_second": {"HSE06": 7.1, "HISS": 6.1, "r²SCAN": 7.8}, "spread_in_decades": 1.7, "rate_over_that_with_D_for_every_moving_H": 2.7}}, "electrons_in_HSE06": {"gap of orthorhombic Hf₀.₅Zr₀.₅O₂, eV": 5.57, "start": {"iao_charges": {"H262": -0.36, "Zr4": 1.62, "Hf8": 1.5, "Zr13": 1.55, "O208": -0.86}, "localised orbitals over the valence edge of orthorhombic Hf₀.₅Zr₀.₅O₂": [{"eV": -0.18, "spin": "both", "filling": 1.0, "largest_shares": {"O208": 0.2, "O144": 0.09, "O150": 0.08, "O143": 0.08}}, {"eV": 5.4, "spin": "both", "filling": 0.0, "largest_shares": {"Zr4": 0.24, "H262": 0.06, "Zr15": 0.04}}]}, "top": {"iao_charges": {"H262": 0.09, "Zr4": 1.45, "Hf8": 1.32, "Zr13": 1.49, "O208": -0.85}, "localised orbitals over the valence edge of orthorhombic Hf₀.₅Zr₀.₅O₂": [{"eV": 2.63, "spin": "both", "filling": 1.0, "largest_shares": {"H262": 0.33, "Zr4": 0.13, "O208": 0.13, "Hf8": 0.12}}, {"eV": 5.45, "spin": "both", "filling": 0.0, "largest_shares": {"Zr4": 0.26, "Zr2": 0.07, "H262": 0.05, "Zr13": 0.05}}]}, "end": {"iao_charges": {"H262": 0.42, "Zr4": 1.4, "Hf8": 1.3, "Zr13": 1.37, "O208": -0.8}, "localised orbitals over the valence edge of orthorhombic Hf₀.₅Zr₀.₅O₂": [{"eV": 3.08, "spin": "both", "filling": 1.0, "largest_shares": {"Zr4": 0.26, "Hf8": 0.22, "Zr13": 0.16, "O110": 0.06}}, {"eV": 5.31, "spin": "both", "filling": 0.0, "largest_shares": {"Zr4": 0.25, "Zr13": 0.1, "Zr2": 0.08, "Hf8": 0.05}}]}}, "ends_in_HSE06": {"start": [{"atom": "H262", "bonds_angstrom": {"Zr4": 2.082, "Hf8": 2.117, "Zr13": 2.325}, "bond_angles_degrees": [108.3, 120.4, 130.0]}, {"atom": "Zr4", "bonds_angstrom": {"O208": 2.027, "H262": 2.082, "O200": 2.104, "O109": 2.138, "O143": 2.201, "O113": 2.202, "O248": 2.342}}, {"atom": "Hf8", "bonds_angstrom": {"O136": 1.939, "O111": 2.094, "H262": 2.117, "O93": 2.152, "O227": 2.196, "O110": 2.218, "O261": 2.228}}, {"atom": "Zr13", "bonds_angstrom": {"O87": 2.002, "O91": 2.026, "O72": 2.034, "O110": 2.102, "O112": 2.235, "H262": 2.325, "O64": 2.422}}, {"atom": "O208", "bonds_angstrom": {"Si151": 1.616, "Zr4": 2.027}, "bond_angles_degrees": [101.4]}], "end": [{"atom": "H262", "bonds_angstrom": {"O208": 0.964}}, {"atom": "Zr4", "bonds_angstrom": {"O109": 2.1, "O91": 2.106, "O113": 2.111, "O200": 2.242, "O248": 2.274, "O208": 2.424, "O143": 2.759, "Hf8": 3.706}}, {"atom": "Hf8", "bonds_angstrom": {"O136": 1.929, "O111": 2.116, "O93": 2.218, "O261": 2.245, "O110": 2.267, "O227": 2.287, "Zr4": 3.706}}, {"atom": "Zr13", "bonds_angstrom": {"O87": 2.003, "O91": 2.046, "O110": 2.065, "O72": 2.099, "O112": 2.33, "O64": 2.357}}, {"atom": "O208", "bonds_angstrom": {"H262": 0.964, "Si151": 1.676, "Zr4": 2.424}, "bond_angles_degrees": [108.0, 120.4, 121.8]}]}, "near_atoms_in_HSE06_angstrom": {"start": {"H262": [0.07, -0.1, 1.5], "O208": [-0.81, -0.04, -1.06], "Zr4": [-1.84, 0.05, 0.69], "Hf8": [1.81, 1.03, 1.08], "O136": [0.7, 2.31, 0.15], "Si151": [-1.62, 1.04, -1.96], "O261": [2.57, -0.72, -0.07], "O143": [-2.31, 1.76, -0.61], "O248": [-1.77, -2.21, 0.09], "O188": [1.01, -3.04, -0.48], "O110": [2.17, -0.67, 2.46], "O91": [-1.21, -2.25, 2.71], "O109": [-2.11, 1.58, 2.16], "O198": [-0.76, 1.85, -3.07], "O200": [-3.57, -0.57, -0.34], "O93": [1.12, 2.26, 2.71], "Zr13": [0.43, -1.31, 3.45], "O112": [1.1, -3.01, 2.16], "Si170": [-3.09, -2.05, -0.86], "O245": [-2.72, 0.29, -2.92], "O133": [1.58, -0.72, -3.6], "O260": [-0.88, -1.43, -3.7], "Hf9": [-0.67, -3.87, 0.74], "O113": [-3.28, -0.69, 2.18], "Hf10": [-3.05, 3.22, 0.69], "O87": [-0.62, 0.24, 4.16], "Si160": [-2.45, -1.17, -3.55], "Zr5": [-4.24, -4.54, 0.94], "O95": [-3.46, 4.38, 2.64]}, "top, those over 0.1 Å from the start": {"H262": [0.0, 0.0, 0.0], "O208": [-0.69, -0.16, -0.99], "Zr4": [-1.8, -0.3, 1.01], "O136": [0.83, 2.41, 0.04], "Si151": [-1.54, 0.91, -1.89], "O143": [-2.24, 1.69, -0.63], "O248": [-1.69, -2.35, 0.05], "O188": [1.06, -3.09, -0.55], "O91": [-1.32, -1.64, 2.63], "O109": [-2.11, 1.38, 2.26], "O198": [-0.7, 1.7, -3.03], "O200": [-3.5, -0.71, -0.27], "O93": [1.03, 2.39, 2.63], "Zr13": [0.46, -1.2, 3.48], "O112": [0.89, -2.99, 2.12], "Si170": [-3.07, -2.2, -0.81], "O245": [-2.63, 0.13, -2.83], "O260": [-0.84, -1.61, -3.64], "Hf9": [-0.6, -4.02, 0.56], "O113": [-3.49, -0.71, 2.22], "Hf10": [-2.92, 3.1, 0.57], "O87": [-0.51, 0.36, 4.29], "Si160": [-2.41, -1.33, -3.49], "Zr5": [-4.2, -4.74, 1.14], "O95": [-3.6, 4.91, 2.66]}, "end, those over 0.1 Å from the start": {"H262": [-0.19, -0.79, -1.48], "O208": [-0.66, -0.06, -1.06], "Zr4": [-1.71, -0.33, 1.11], "O143": [-2.22, 1.71, -0.67], "O248": [-1.61, -2.31, 0.01], "O188": [1.07, -3.08, -0.58], "O110": [2.26, -0.7, 2.49], "O91": [-1.32, -1.71, 2.65], "O109": [-2.12, 1.39, 2.25], "O198": [-0.74, 1.73, -3.1], "O200": [-3.46, -0.69, -0.24], "O93": [1.05, 2.41, 2.67], "Zr13": [0.48, -1.14, 3.44], "O112": [0.9, -3.0, 2.1], "Si170": [-3.04, -2.17, -0.79], "O245": [-2.69, 0.16, -2.87], "O260": [-0.84, -1.53, -3.56], "Hf9": [-0.57, -4.02, 0.58], "O113": [-3.45, -0.71, 2.25], "Hf10": [-2.92, 3.09, 0.57], "O87": [-0.54, 0.34, 4.31], "Si160": [-2.44, -1.32, -3.49], "Zr5": [-4.18, -4.74, 1.15], "O95": [-3.59, 4.9, 2.65]}}, "run_times": ["r²SCAN relaxation in our DFT code (261 atoms): 148 s on 16 vCPUs (AMD EPYC).", "r²SCAN single point with a search for lower states in our DFT code (261 atoms): 239 s on 16 vCPUs (AMD EPYC).", "sketches of the reaction's routes from a model of springs: 5 s on 2 vCPUs (AMD EPYC).", "searches for saddles and their ends with a learned potential, and not DFT (261 atoms): 17 s on one shared H100.", "r²SCAN single point in our DFT code, 4 runs (261 atoms): 67 to 171 s each on 16 vCPUs (AMD EPYC, Intel Xeon).", "r²SCAN relaxation of a reaction's end in our DFT code, 5 runs (261 atoms): 130 to 366 s each on 16 vCPUs (AMD EPYC, Intel Xeon).", "r²SCAN elastic band in our DFT code (261 atoms): 1,882 s on 16 vCPUs (AMD EPYC).", "r²SCAN relaxation of a reaction's end in our DFT code (261 atoms): 19 s on one H100.", "r²SCAN elastic band in our DFT code (261 atoms): 66 s on one H100.", "r²SCAN single point with a search for lower states in our DFT code, 3 runs (261 atoms): 17 to 30 s each on one H100.", "HSE06 relaxation in our DFT code (261 atoms): 552 s on 16 vCPUs (AMD EPYC).", "HSE06 single point with a search for lower states in our DFT code (261 atoms): 51 s on one H200.", "HSE06 relaxation of a reaction's end in our DFT code, 2 runs (261 atoms): 22 to 23 s each on one H100.", "HSE06 elastic band in our DFT code (261 atoms): 167 s on one H100.", "HSE06 single point with a search for lower states in our DFT code, 3 runs (261 atoms): 53 to 61 s each on one H100.", "HISS single point with a search for lower states in our DFT code, 4 runs (261 atoms): 76 to 93 s each on one H100.", "r²SCAN displacements of hydrogen in our DFT code, 3 runs (261 atoms): 312 to 440 s each on 16 vCPUs (AMD EPYC, Intel Xeon)."]}